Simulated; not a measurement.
{"formula": "Ba6Pt2N", "space_group": "P2_1/c", "property": "electric field gradients and quadrupole couplings", "method": {"name": "r²SCAN", "program": "dft", "known_error": "In our tests on 74 crystals, 83 quadrupole couplings of various elements lay typically 10% from the measured ones, and within 25% four times in five, though small ones can be far off."}, "notes": ["The gradients are for atoms at rest. Vzz is the tensor's principal value of largest size. A coupling is the size of eQVzz/h, for the isotope's tabulated quadrupole moment Q (Stone, IAEA, INDC(NDS)-0833, 2021). A site's number counts its element's sites in the structure's order.", "Spin–orbit coupling is left out, which can move the gradients at and beside Pt. In our tests it moved some heavy elements' by next to nothing, and Bi's in Bi₂Se₃ by over half."], "caution": "Some of these results are doubtful; see the notes after them.", "values": {"sites": {"Ba1": {"Vzz_1e21_V_per_m2": -11.9, "asymmetry": 0.77, "isotope": "137Ba", "quadrupole_coupling_size_MHz": 68.0, "highest_NQR_line_MHz": 37.3}, "Ba2": {"Vzz_1e21_V_per_m2": -15.2, "asymmetry": 0.66, "isotope": "137Ba", "quadrupole_coupling_size_MHz": 87.0, "highest_NQR_line_MHz": 46.5}, "Ba3": {"Vzz_1e21_V_per_m2": -13.7, "asymmetry": 0.38, "isotope": "137Ba", "quadrupole_coupling_size_MHz": 78.2, "highest_NQR_line_MHz": 40.1}, "Pt": {"Vzz_1e21_V_per_m2": null}, "N": {"Vzz_1e21_V_per_m2": 1.08, "asymmetry": 0.77, "Vzz_axis": "towards a neighbouring Ba", "isotope": "14N", "quadrupole_coupling_size_MHz": 0.534, "highest_NQR_line_MHz": 0.503}}}, "structure": {"cell": {"a": 7.45, "b": 8.319, "c": 12.952, "beta": 124.79}, "sites": [["Ba", "4e", 0.1031, 0.0486, 0.2343], ["Ba", "4e", 0.2195, 0.701, 0.0652], ["Ba", "4e", 0.3667, 0.1547, 0.0667], ["Pt", "4e", 0.2915, 0.1078, 0.7515], ["N", "2a", 0, 0, 0]], "relaxed_in": "r²SCAN", "starting_structure": "a calculated one from the Alexandria database"}, "ground_state": {"method": "r²SCAN", "program": "dft", "energy_above_hull_meV_per_atom": 73, "magnetic_order": "none"}, "notes_on_the_results": {"notes": ["In 10²¹ V/m², Vzz comes out as +12.3 (asymmetry 0.57) at Pt. That isn't given as a value, since it's what is left of large parts that cancel, on which our codes have disagreed.", "By Löwdin's projections, N's p orbital along the axis of Vzz holds 1.37 electrons, and the two across it 1.39 each on average. These counts move charge from anions to cations, so they compare only between sites with like neighbours, and to about 0.03 electron. In our tests an imbalance of under 0.2 electron followed the gradient poorly.", "At Ba1, Ba2 and Ba3, a coarser mesh of k-points may change the gradient by up to a quarter, or by 0.04 × 10²¹ V/m² where it is small."]}, "run_times": {"this_property": ["r²SCAN single point with electric field gradients, 2 runs (18 atoms): 50 s (140 k-points) and 64 s (300 k-points) on 16 vCPUs (Intel Xeon).", "r²SCAN single point (18 atoms, 140 k-points): 44 s on 16 vCPUs (Intel Xeon).", "Together these used 42 vCPU-minutes."]}}